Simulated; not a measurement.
{"formula": "Zr6AlN", "space_group": "R-3", "property": "Bader charges", "method": {"name": "r²SCAN, with Bader's analysis of the density", "program": "our DFT code", "known_error": "In our tests on over 100 crystals, our DFT code's and VASP's mean charges of an element differed by 0.01 e in the median, and by about 0.3 e at most, in perchlorates, where our DFT code's match a calculation with all the electrons."}, "notes": ["A Bader charge is not an oxidation state: in a salt it's usually smaller, and in an alloy it also counts how the atoms share the space.", "Our own script averages the atoms' charges, and gives any maximum of the density on a bond between two like atoms of a non-metal or metalloid to those atoms.", "Electrons between the atoms, as in an electride, count as an atom's unless the density has a maximum there."], "values": {"mean_charges_e": {"Zr": 0.54, "Al": -1.24, "N": -2.03}, "mean_basin_volumes_Å3": {"Zr": 20.4, "Al": 25.6, "N": 12.3}}, "structure": {"cell": {"a": 8.496, "c": 7.683}, "sites": [["Zr", "18f", 0.0769, 0.2494, 0.6607], ["Al", "3a", 0, 0, 0], ["N", "3b", 0, 0, 0.5]], "relaxed_in": "r²SCAN", "starting_structure": "a calculated one from the Alexandria database"}, "ground_state": {"method": "r²SCAN", "program": "our DFT code", "energy_above_hull_meV_per_atom": 96, "magnetic_order": "none"}, "run_times": {"this_property": ["Our DFT code, r²SCAN single point with Bader charges (8 atoms, 540 k-points): 27 s on 4 vCPUs (AMD EPYC)."]}}